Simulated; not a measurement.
{"formula": "WFe4Pt", "space_group": "F-43m", "property": "electric field gradients and quadrupole couplings", "method": {"name": "r²SCAN", "program": "dft", "known_error": "In our tests on 74 crystals, none a known magnet or with a U, 83 quadrupole couplings lay typically 10% from the measured ones, but small ones can be far off, and in four salts with nearly degenerate d orbitals Fe's Mössbauer splittings were mostly 1.6 to 3 times too large."}, "notes": ["The gradients are for atoms at rest. Vzz is the tensor's principal value of largest size.", "Spin–orbit coupling is left out, which can move the gradients at and beside W and Pt. In our tests it moved some heavy elements' by next to nothing, and Bi's in Bi₂Se₃ by over half.", "The gradients are those of the magnetic state, whose order, uneven filling of the orbitals or slight distortion can give a site a gradient or an asymmetry that the structure's symmetry forbids. Where it makes a site's atoms differ, the largest is given.", "The remaining notes are on the crystal's structure and ground state.", "r²SCAN puts the magnetic metals Cr, Fe and Co too low in energy beside many of their compounds, so one that has been made can seem unstable, most of all where that element is among its competing phases.", "The magnetic orders were compared without spin–orbit coupling, which is strong on W, and can change which is lowest.", "r²SCAN can give a metal moments that are too large, or that the real one lacks, and can choose the wrong order."], "structure": {"cell": {"a": 6.724}, "sites": [["W", "4a", 0, 0, 0], ["Fe", "16e", 0.6258, 0.6258, 0.6258], ["Pt", "4c", 0.25, 0.25, 0.25]], "relaxed_in": "r²SCAN", "starting_structure": "a calculated one from the Alexandria database"}, "values": {"sites": {"W": {"Vzz_1e21_V_per_m2": 0.0}, "Fe": {"Vzz_1e21_V_per_m2": -6.92, "asymmetry": 0.0, "Vzz_axis": "along ⟨111⟩"}, "Pt": {"Vzz_1e21_V_per_m2": 0.0}}}, "ground_state": {"method": "r²SCAN", "program": "dft", "energy_above_hull_meV_per_atom": 148, "magnetic_order": "ferrimagnetic"}, "notes_on_the_results": {"notes": ["Among the atoms of Fe, Vzz lies along 4 different directions.", "By Löwdin's projections, Fe's d orbitals hold 6.78 electrons, and dxy + dx²−y² − (dxz + dyz)/2 − dz² is −0.17, with z along the axis of Vzz. These counts move charge from anions to cations, so they compare only between sites with like neighbours, and to about 0.03 electron. A positive imbalance makes Vzz more positive, but uneven p orbitals, which aren't counted, often outweigh it."]}, "run_times": {"this_property": ["r²SCAN single point with electric field gradients, 2 runs (6 atoms, spin-polarised): 89 s (14×14×14 k-mesh) and 2.1 min (17×17×17 k-mesh) on 4 vCPUs (AMD EPYC).", "r²SCAN single point (6 atoms, 11×11×11 k-mesh, spin-polarised): 51 s on 4 vCPUs (AMD EPYC).", "Together these used 18 vCPU-minutes."]}}